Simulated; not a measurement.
{"property": "core-level binding energies and their shifts (XPS)", "surface": "Ge(100)-(2×1), with one H on each dimer atom", "species": "What this step leaves on the surface.", "step": "Ligand exchange on a hydrogen-ended face, on Ge(100)-(2×1), with one H on each dimer atom: Si₂Cl₆ binds at Ge–H and loses Cl as HCl", "equation": "Ge–H* + Si₂Cl₆ → Ge–Si(SiCl₃)Cl₂* + HCl", "notation": "A star marks what is bound to the surface. SiCl₃ is trichlorosilyl.", "molecules": ["Si₂Cl₆, hexachlorodisilane (HCDS)", "HCl, hydrogen chloride"], "structure_from": "r²SCAN+rVV10 in our DFT code relaxed it, after a search with a learned potential. In that functional the step's energy is +0.13 eV, where a negative one is downhill. That doesn't show that the step occurs, and the product may have lower forms.", "series": ["Core levels after a step on several surfaces: Si₂Cl₆ binds at X–H and loses Cl as HCl, changing the surface", "Core levels after a step on Ge(100)-(2×1), with one H on each dimer atom: a precursor of Si binds at Ge–H and loses Cl as HCl, changing the rest of the precursor"], "slab": "The slab was cut from the bulk crystal, with 7 atomic layers and an H-capped back. The lowest 2 layers and their H are held. Here its cell has 56 Ge, 23 H, 2 Si and 5 Cl in all, on 1.28 nm², which makes 0.78 of the added species per nm².", "definition": "A binding energy is the energy that takes one electron out of that atom's core shell, with the other electrons relaxed and the nuclei held, as in the main line of an X-ray photoelectron spectrum (XPS). It counts from the clean face's vacuum level, with the substrate's own lines held where they are on the clean face, as spectra are aligned in practice. A measured spectrum counts from the sample's Fermi level, and so lies several eV lower, so it's the distances between the lines here, the substrate's included, that compare with one. A shift is this line less the other, so that a positive one is a higher binding energy. Its initial-state part is the change in the depth of the shell's Kohn–Sham level without a hole, and its final-state part is the rest, which is negative where the hole is better screened. Satellites, multiplets and vibrations are left out.", "method": "Plane-wave PAW DFT in VASP 6.6.1, in r²SCAN, HSE06 and PBEsol, all on that one structure, with a cutoff of 450 eV, real-space projectors, Gaussian smearing of 0.05 eV, a shifted 2×2 mesh, and the Coulomb kernel cut off across the vacuum. The PAW files are Ge_d, H, Si_GW and Cl_GW. Each energy is the difference of two self-consistent total energies, with and without the hole (ΔSCF). The hole is spherical and has no spin, and the rest of the core is frozen. The runs have no spin. The electron leaves the slab. Our own classical correction turns the thin slab, with a hole in every cell, into a thick solid with one hole. It treats the hole as a charge in a layered dielectric (after Komsa and Pasquarello, Phys. Rev. Lett. 110, 095505, 2013), whose permittivity is the slab's own answer to a field in r²SCAN. With a hole the bands' fillings are held, with few or no empty bands, so VASP's warnings of too few bands and of their order are expected. The energy is minimised until a step gains under 3 meV, or for at most 16 steps (twice, if those still gain over 30), in PBEsol from the ground state's orbitals, and then in each other functional from the last one's. That aims at the state which grows out of the ground state, though where the hole pulls an empty level down, electrons can drift into it. Ge's 3d shell is in the valence, so a hole in its 3p shell stands in for one in 3d. HSE06 took one point of that mesh, plus r²SCAN's change from there to the whole mesh. Charges are Bader's, from critic2, and count the hole's own. They're only a rough guide to a shift, since a hole makes its atom's basin swell, and the border between two atoms of one element moves easily. So a species' gain of Bader electrons overstates what the hole draws from the slab, most of all where its atom is bonded to the surface. A bond here is a distance within about 0.4 Å of the sum of two covalent radii. For H that is 0.3 Å, so a line's fragment may be named without an H that bridges to the surface.", "scale": "The calculation gives only differences, so each functional is made to match one measured line of each element, which no shift depends on: Si 2p3/2 at 107.1 eV in SiH4 gas (our estimate from the 107.3 eV that Ozaki et al., 2016 give for Si 2p, which we take for the doublet's centre); Cl 2p3/2 at 207.39 eV in HCl gas (as given by Beach, 1985); Ge 3d5/2 at 36.85 eV in GeH4 gas (our estimate from the unresolved doublet's 36.9 eV in Perry and Jolly, 1973, on a later calibration).", "known_errors": "Our lab check was on bare and ended faces of Si, Ge, diamond and SiC, small organic molecules on Si and Ge, and bare III–V faces. r²SCAN missed 31 measured shifts between two lines of one element in one sample by 0.12 eV on average, or 25% of their mean size (HSE06 by 0.12 eV and PBEsol by 0.14 eV), and by 0.6 at most, and had the right sign in 24 of the 25 of 0.2 eV or more. It missed 6 distances between lines of unlike elements by 0.17 eV on average, or 0.06% (HSE06 by 0.16 eV and PBEsol by 0.24 eV), and by 0.3 at most. In a change of those from one species or surface to another it missed by 0.23 eV, or 25% of the changes' mean size. That met our own marks. It had no case like this one, with such a species on this sort of substrate, so these values' errors may be larger. On the molecules by which we chose the PAW files, r²SCAN's shifts differed on average from those of all-electron PySCF, whose whole core relaxes, by 0.18 eV for Si (7%; 6 molecules; 0.11 eV in the final-state part alone), 0.09 eV for Cl (3%; 7 molecules; 0.03 eV in the final-state part alone) and 0.04 eV for Ge (1%; 5 molecules; 0.10 eV in the final-state part alone). In tests on a few insulators and semiconductors, a line moved by 0.03 eV on average and 0.16 at most with the holes twice as far apart, at the same coverage (21 holes, in PBEsol); by 0.03 eV on average and 0.10 at most with a thicker slab (9 holes, in PBEsol); by 0.01 eV on average and 0.08 at most with a finer k-mesh (15 holes, in PBEsol); by 0.03 eV on average and 0.13 at most with a cutoff of 600 eV and exact projectors (9 holes, in r²SCAN). No shift of a surface species from a free molecule was checked against measurements, and such a one also has the error of the face's vacuum level. The lines are for this coverage, and include the field of the species in the other cells. In three PBEsol tests outside metals, a quarter of the coverage moved a line by 0.14 to 0.37 eV, or 14 to 27% of the species' change to the vacuum level. A line also depends on its structure: bonds 0.02 Å shorter moved one molecule's Hf 4f by 0.22 eV.", "substrate": {"about": "Its own lines are of a hole on one atom near the clean slab's middle, which is only 4 Å under its outermost atoms, moved by their initial-state shifts to the mean of that element's atoms there.", "binding_energy_eV": {"Ge 3d5/2": {"r²SCAN": 33.66, "HSE06": 33.71, "PBEsol": 33.7}}, "standard_deviation_of_those_atoms'_levels_in_r²SCAN_eV": {"Ge": 0.12}, "electronic_permittivity_in_the_slab's_middle_in_r²SCAN": 14.9, "change_of_the_vacuum_level_from_the_clean_face's_in_r²SCAN_eV": 0.26}, "lines": [{"line": "Si 2p3/2", "atom": "Si1", "which_is": "Si in Cl5Si2, bonded to 2 Cl and Si, and to Ge of the surface", "atoms_like_it_with_itself": 1, "bond_lengths_ang": {"Cl": [2.06, 2.06], "Si": [2.33], "surface Ge": [2.38]}, "height_over_the_clean_face's_outermost_heavy_atom_ang": 2.0, "binding_energy_eV": {"r²SCAN": 106.24, "HSE06": 106.34, "PBEsol": 106.15}, "shifts": [{"from": "free Si2Cl6's Si bonded to 3 Cl and Si", "eV": {"r²SCAN": -2.94, "HSE06": -2.96, "PBEsol": -2.9}, "initial-state_part_in_r²SCAN_eV": -0.97, "final-state_part_in_r²SCAN_eV": -1.97}], "in_r²SCAN": {"bader_charge_without_and_with_the_hole_e": [1.59, 0.56], "species'_gain_of_bader_electrons_with_the_hole": 0.63, "correction_for_the_hole's_images_already_included_eV": 2.73}}, {"line": "Cl 2p3/2", "atom": "Cl2", "which_is": "Cl in Cl5Si2, bonded to Si", "atoms_like_it_with_itself": 5, "bond_lengths_ang": {"Si": [2.03]}, "height_over_the_clean_face's_outermost_heavy_atom_ang": 5.7, "binding_energy_eV": {"r²SCAN": 204.91, "HSE06": 204.9, "PBEsol": 204.8}, "shifts": [{"from": "free Si2Cl6's Cl bonded to Si", "eV": {"r²SCAN": -1.55, "HSE06": -1.56, "PBEsol": -1.62}, "initial-state_part_in_r²SCAN_eV": -0.31, "final-state_part_in_r²SCAN_eV": -1.24}], "in_r²SCAN": {"bader_charge_without_and_with_the_hole_e": [-0.73, 0.02], "species'_gain_of_bader_electrons_with_the_hole": 0.3, "range_of_the_like_atoms'_initial-state_shifts_from_this_one_eV": [-0.07, 0.04], "correction_for_the_hole's_images_already_included_eV": 3.25}}, {"line": "Si 2p3/2", "atom": "Si3", "which_is": "Si in Cl5Si2, bonded to 3 Cl and Si", "atoms_like_it_with_itself": 1, "bond_lengths_ang": {"Cl": [2.03, 2.05, 2.05], "Si": [2.33]}, "height_over_the_clean_face's_outermost_heavy_atom_ang": 3.9, "binding_energy_eV": {"r²SCAN": 107.42, "HSE06": 107.52, "PBEsol": 107.23}, "shifts": [{"from": "free Si2Cl6's Si bonded to 3 Cl and Si", "eV": {"r²SCAN": -1.76, "HSE06": -1.77, "PBEsol": -1.82}, "initial-state_part_in_r²SCAN_eV": -0.35, "final-state_part_in_r²SCAN_eV": -1.41}], "in_r²SCAN": {"bader_charge_without_and_with_the_hole_e": [2.04, 1.34], "species'_gain_of_bader_electrons_with_the_hole": 0.33, "correction_for_the_hole's_images_already_included_eV": 3.02}}, {"line": "Ge 3d5/2", "atom": "Ge4", "which_is": "surface Ge bonded to 3 Ge, and to Si of the species", "atoms_like_it_with_itself": 1, "bond_lengths_ang": {"Ge": [2.45, 2.45, 2.51], "species Si": [2.38]}, "height_over_the_clean_face's_outermost_heavy_atom_ang": 0.0, "binding_energy_eV": {"r²SCAN": 33.73, "HSE06": 33.82, "PBEsol": 33.77}, "shifts": [{"from": "the substrate's own line", "eV": {"r²SCAN": 0.08, "HSE06": 0.11, "PBEsol": 0.06}, "initial-state_part_in_r²SCAN_eV": 0.02, "final-state_part_in_r²SCAN_eV": 0.06}], "in_r²SCAN": {"bader_charge_without_and_with_the_hole_e": [-0.09, -0.56], "correction_for_the_hole's_images_already_included_eV": 2.42}}], "agreement_of_the_functionals": {"shifts_whose_sign_they_agree_on": 3, "shifts_whose_sign_they_disagree_on": 0, "other_shifts_within_0.1_eV_of_zero_in_one_or_more": 1, "their_mean_span": "0.06 eV, or 4% of the shifts' mean size"}, "clean_face's_top_atoms'_binding_energies_in_r²SCAN_eV": ["Ge bonded to H and 3 Ge, 0.0 Å deep: 33.81", "Ge bonded to 4 Ge, 1.3 Å deep: 33.65"], "structure": {"about": "In Å, with z along the outward normal. The atoms with lines are numbered, and the rest of the species and the slab's nearest atoms follow.", "cell_ang": [[11.313, 0.0, 0.0], [0.0, 11.313, 0.0], [0.0, 0.0, 25.0]], "atoms": ["Si1 0.00 0.00 0.00", "Cl2 0.39 -0.32 3.63", "Si3 1.03 -1.00 1.83", "Ge4 0.82 -0.83 -2.08", "Cl 0.69 -3.01 1.70", "Cl 3.04 -0.65 1.66", "Cl 0.31 2.04 0.14", "Cl -2.03 -0.33 0.16", "Ge -1.05 -1.82 -3.31", "Ge 1.82 1.04 -3.31", "Ge 2.60 -2.61 -2.02", "H -2.38 -3.32 -0.58", "H 3.31 2.37 -0.58", "H -2.71 2.70 -0.57", "H 2.96 -2.97 -0.58", "H 0.15 5.50 -0.58", "H -5.51 -0.16 -0.58"]}, "run_times": ["the ground state of a slab in VASP, in PBEsol and then r²SCAN, with its answer to a field (86 atoms): 1,292 s on 16 vCPUs (Intel Xeon).", "the ground state of a slab in VASP, in PBEsol and then r²SCAN and then HSE06 (86 atoms): 2,237 s on 16 vCPUs (Intel Xeon).", "a core hole of a slab in VASP, in PBEsol and then r²SCAN, 4 runs (86 atoms): 499 to 1,006 s each on 16 vCPUs (AMD EPYC, Intel Xeon).", "a core hole of a slab in VASP, in PBEsol and then r²SCAN and then HSE06, 4 runs (86 atoms): 1,260 to 2,751 s each on 16 vCPUs (AMD EPYC, Intel Xeon)."]}